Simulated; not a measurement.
{"formula": "MgGa3", "space_group": "Pm-3m", "property": "electric field gradients and quadrupole couplings", "method": {"name": "r²SCAN", "program": "dft", "known_error": "In our tests on 74 crystals, 83 quadrupole couplings of various elements lay typically 10% from the measured ones, and within 25% four times in five, though small ones can be far off."}, "notes": ["The gradients are for atoms at rest. Vzz is the tensor's principal value of largest size. A coupling is the size of eQVzz/h, for the isotope's tabulated quadrupole moment Q (Stone, IAEA, INDC(NDS)-0833, 2021)."], "structure": {"cell": {"a": 4.144}, "sites": [["Mg", "1a", 0, 0, 0], ["Ga", "3c", 0, 0.5, 0.5]], "relaxed_in": "r²SCAN", "starting_structure": "a calculated one from the Materials Project"}, "values": {"sites": {"Mg": {"Vzz_1e21_V_per_m2": 0.0}, "Ga": {"Vzz_1e21_V_per_m2": 2.52, "asymmetry": 0.0, "Vzz_axis": "along ⟨100⟩", "isotope": "69Ga", "quadrupole_coupling_size_MHz": 10.4, "highest_NQR_line_MHz": 5.21}}}, "ground_state": {"method": "r²SCAN", "program": "dft", "energy_above_hull_meV_per_atom": 78, "magnetic_order": "none"}, "notes_on_the_results": {"notes": ["Among the atoms of Ga, Vzz lies along 3 different directions.", "By Löwdin's projections, Ga's p orbital along the axis of Vzz holds 0.62 electrons, and the two across it 0.79 each on average. These counts move charge from anions to cations, so they compare only between sites with like neighbours, and to about 0.03 electron. In our tests an imbalance of under 0.2 electron followed the gradient poorly."]}, "run_times": {"this_property": ["r²SCAN single point with electric field gradients, 2 runs (4 atoms): 9 s (5,488 k-points) and 16 s (13,718 k-points) on 4 vCPUs (AMD EPYC).", "r²SCAN single point (4 atoms, 3,456 k-points): 9 s on 4 vCPUs (AMD EPYC).", "Together these used 2.3 vCPU-minutes."]}}